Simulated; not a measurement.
{"material": "AlN with Ca on 16.7% of the cation sites and Hf on 16.7% of the cation sites, as a (0001) film at +2% biaxial strain", "wanted": "its permittivity, stiffness and piezoelectric constants", "series": ["AlN with 8 X on cation sites and 8 Hf on cation sites, in a cell of 48 formula units, as a film at +2% strain: the element X changes", "AlN with 8 Ca on cation sites and 8 X on cation sites, in a cell of 48 formula units, as a film at +2% strain: the element X changes", "AlN with n Ca on cation sites and n Hf on cation sites, in a cell of 48 formula units, as a film at +2% strain: the number n changes", "AlN with 8 Ca on cation sites and 8 Hf on cation sites, in a cell of 48 formula units, as a film: the strain changes"], "method": "Plane-wave PAW DFT in our DFT code, at 0 K, in a neutral periodic cell of 48 formula units, Al32Ca8Hf8N48, with a smooth cutoff centred at 570 eV (510 in HSE06). Structures were searched with the learned potential PET-MAD, and relaxed on the forces of r²SCAN+rVV10. The cations are in one fixed quasi-random arrangement. The film is a bulk cell with no surfaces, whose plane is held at this strain from the same composition's stress-free wurtzite phase (positive is tensile). Its height is free. Values in r²SCAN, PBEsol and LDA are each relaxed again in that functional, on its own lattice. Gaps are between the last filled and the first empty level on four k-points that include Γ, after a search for lower electronic states, and HSE06's are on the r²SCAN+rVV10 structures. Optical permittivities and Born charges are by perturbation theory, on k-points that our DFT code refines. The ions' harmonic response, the stiffness and the Berry phases are by finite differences on the k-point (¼, ¼, ¼).", "definitions": "Permittivities are relative and at fixed strain, stiffnesses are at fixed field, and piezoelectric constants are the proper ones. All are those of one domain, with no part from moving walls, hopping defects or a change of phase. Axis 3 is c, from a cation to the anion that it bonds along c, and the tensors are averaged about it. d33f = e33/C33 and e31f = e31 − e33·C13/C33 are a clamped film's, kt² = e33²/(e33² + ε₀·ε33·C33), and the sound speed is the longitudinal one at open circuit. Stiffnesses are the slopes of the stress in the strained state, and C13 is that of σ3. The effective polar frequency is that at which one vibration with all the Born charges' strength would give the ions' part of the permittivity. The shifts are means along axis 3, for a field or a strain along it, and linearity is tested only there. Coordinations are Hoppe's effective ones.", "known_errors": ["Mean errors of r²SCAN+rVV10 against measurements at room temperature, with marks that were set beforehand: undoped wurtzites' stiffness, 5% on 15 values (mark 10%); undoped wurtzites' piezoelectric constants, 17% on 6 values (mark 20%); undoped wurtzites' static permittivity, 8% on 5 values (mark 15%); AlScN's stiffness, 5% on 14 values (mark 10%) and 8% on 6 changes with doping (mark 50%); AlScN's piezoelectric constants e, 10% on 11 values (mark 20%) and 22% on 2 changes with doping (mark 50%); AlScN's piezoelectric constants d, 13% on 7 values (mark 30%); d33 in wurtzite alloys other than AlScN, 57% on 4 values (mark 30%), which misses; their gain in d33, 37% on 6 changes with doping (mark 50%); AlN alloys' coupling, 36% on 7 values (mark 30%) and 65% on 2 changes with doping (mark 50%), which misses; AlN alloys' sound speed, 6% on 5 values (mark 7%) and 20% on 3 changes with doping (mark 50%); AlN alloys' static permittivity, 19% on 8 values (mark 20%); wurtzites' optical permittivity, 12% on 11 values (mark 10%) and 37% on 5 changes with doping (mark 50%), which misses.", "For AlN and its alloys alone, the sizes were off by these amounts: static permittivity −35 to +15% (9 values); constants e −13 to +24% (14 values); constants d −22 to +28% (9 values); coupling −4 to +94% (7 values); stiffness −16 to +14% (19 values); optical permittivity −6 to −3% (3 values).", "Most alloys' measured values are films' or resonators', and laboratories differ by up to about half, so that error may not all be the method's. Strained films, GaN's piezoelectric constants and hosts other than AlN, GaN and ZnO weren't checked against measurements.", "Against denser k-meshes, in three alloys, the semilocal permittivities, stiffnesses and e33 moved by 0.2% at most, and the shears' e by under 2%.", "In 8 polar cells VASP, along our DFT code's patterns of shifts, differed on average by 12.6% in the ions' part of ε33, 1.2% in e33 and 0.3% in C33.", "In 12 nitride alloys, the standard deviation between two or three quasi-random arrangements was 0 to 8% in e33, 1 to 12% in d33f and 0 to 5% in ε33."], "phases": {"wurtzite": {"static_permittivity_33": {"r²SCAN+rVV10": 13.11, "r²SCAN": 13.28, "PBEsol": 14.11, "LDA": 13.79}, "static_permittivity_11": {"r²SCAN+rVV10": 10.0, "r²SCAN": 10.05, "PBEsol": 10.59, "LDA": 10.36}, "optical_permittivity_33": {"r²SCAN+rVV10": 5.17, "r²SCAN": 5.13, "PBEsol": 5.71, "LDA": 5.65}, "optical_permittivity_11": {"r²SCAN+rVV10": 4.98, "r²SCAN": 4.95, "PBEsol": 5.45, "LDA": 5.4}, "e33_C_per_m2": {"r²SCAN+rVV10": 2.23, "r²SCAN": 2.11, "PBEsol": 2.41, "LDA": 2.58}, "e31_C_per_m2": {"r²SCAN+rVV10": -0.55, "r²SCAN": -0.53, "PBEsol": -0.59, "LDA": -0.62}, "e15_C_per_m2": {"r²SCAN+rVV10": -0.18, "r²SCAN": -0.16, "PBEsol": -0.19, "LDA": -0.21}, "d33f_pm_per_V": {"r²SCAN+rVV10": 11.85, "r²SCAN": 11.12, "PBEsol": 14.34, "LDA": 14.93}, "e31f_C_per_m2": {"r²SCAN+rVV10": -1.86, "r²SCAN": -1.72, "PBEsol": -2.15, "LDA": -2.37}, "thickness_coupling_kt2_percent": {"r²SCAN+rVV10": 18.6, "r²SCAN": 16.6, "PBEsol": 21.6, "LDA": 24.0}, "C33_GPa": {"r²SCAN+rVV10": 189, "r²SCAN": 190, "PBEsol": 168, "LDA": 173}, "C11_GPa": {"r²SCAN+rVV10": 256, "r²SCAN": 254, "PBEsol": 244, "LDA": 257}, "C12_GPa": {"r²SCAN+rVV10": 119, "r²SCAN": 115, "PBEsol": 117, "LDA": 127}, "C13_GPa": {"r²SCAN+rVV10": 110, "r²SCAN": 107, "PBEsol": 109, "LDA": 117}, "C44_GPa": {"r²SCAN+rVV10": 94, "r²SCAN": 94, "PBEsol": 89, "LDA": 93}, "sound_speed_along_c_km_per_s": {"r²SCAN+rVV10": 7.09, "r²SCAN": 7.04, "PBEsol": 6.82, "LDA": 6.92}, "gap_eV": {"r²SCAN+rVV10": 2.08, "r²SCAN": 2.12, "PBEsol": 1.71, "LDA": 1.64, "HSE06": 2.87}, "lattice_constants_A": {"r²SCAN+rVV10": [3.364, 5.029], "r²SCAN": [3.369, 5.047], "PBEsol": [3.369, 5.015], "LDA": [3.343, 4.959]}, "what_explains_them_in_r²SCAN+rVV10": {"c_over_a": 1.495, "mean_u": 0.3993, "least_and_most_buckling_of_a_column_A": [0.13, 0.69], "volume_per_cation_site_A3": 24.64, "density_g_per_cm3": 4.61, "by_element": {"Al": {"coordination": 3.8, "bond_A": 1.924, "bader_charge_e": 2.48, "born_charge_11_33_e": [2.64, 2.77], "shift_against_N_pm_per_MV_per_cm": 0.32, "shift_against_N_pm_per_percent_of_strain": 1.01}, "Ca": {"coordination": 4.2, "bond_A": 2.303, "bader_charge_e": 1.44, "born_charge_11_33_e": [2.14, 2.25], "shift_against_N_pm_per_MV_per_cm": 0.45, "shift_against_N_pm_per_percent_of_strain": 2.1}, "Hf": {"coordination": 4.0, "bond_A": 2.061, "bader_charge_e": 2.31, "born_charge_11_33_e": [3.48, 3.96], "shift_against_N_pm_per_MV_per_cm": 0.46, "shift_against_N_pm_per_percent_of_strain": 2.11}, "N": {"coordination": 3.5, "bond_A": 1.96, "bader_charge_e": -2.28, "born_charge_11_33_e": [-2.7, -2.88]}}, "mean_stress_in_the_plane_GPa": 5.3, "effective_polar_frequency_11_33_per_cm": [543, 458], "ions'_part_of_the_permittivity_33": {"linear": 7.95, "between fields of ±1 MV/cm": 7.95}, "with_the_ions_clamped": {"e33_C_per_m2": -0.39, "C33_GPa": 352}, "ions'_part_of_e33_C_per_m2": {"linear": 2.63, "between strains of ±0.5%": 2.62}}}}, "changes": {"from": "AlN with Ca on 16.7% of the cation sites and Hf on 16.7% of the cation sites, as a (0001) film at 0% biaxial strain", "the wurtzite phase's static permittivity along c": {"r²SCAN+rVV10": 0.58, "r²SCAN": 0.42, "PBEsol": 0.85, "LDA": 0.91, "methods_agree_on_the_sign": "yes"}, "the wurtzite phase's e33, in C/m²": {"r²SCAN+rVV10": 0.49, "r²SCAN": 0.5, "PBEsol": 0.56, "LDA": 0.58, "methods_agree_on_the_sign": "yes"}, "the wurtzite phase's d33 with its plane clamped, in pm/V": {"r²SCAN+rVV10": 4.08, "r²SCAN": 3.94, "PBEsol": 5.3, "LDA": 5.51, "methods_agree_on_the_sign": "yes"}, "the wurtzite phase's thickness coupling kt², in %": {"r²SCAN+rVV10": 7.7, "r²SCAN": 7.4, "PBEsol": 9.1, "LDA": 9.8, "methods_agree_on_the_sign": "yes"}, "the wurtzite phase's C33, in GPa": {"r²SCAN+rVV10": -35, "r²SCAN": -34, "PBEsol": -37, "LDA": -39, "methods_agree_on_the_sign": "yes"}}, "r²SCAN+rVV10_structure_of_the_wurtzite_phase": {"cell_A": [[10.092, 0.0, 0.0], [0.0, 11.653, 0.0], [0.0, 0.0, 10.059]], "fractional_positions": {"Al": "0.9976 0.0114 0.0000; 0.1663 0.2406 0.0040; 0.0008 0.1566 0.2512; 0.9935 0.0078 0.5046; 0.1515 0.2581 0.5038; 0.9954 0.1725 0.7509; 0.1587 0.4135 0.7461; 0.9848 0.6729 0.2620; 0.1581 0.9310 0.2572; 0.9897 0.4969 0.5167; 0.9889 0.6705 0.7435; 0.1569 0.9192 0.7524; 0.3276 0.1646 0.2628; 0.5084 0.4069 0.2628; 0.5105 0.2487 0.5010; 0.3379 0.4965 0.0171; 0.5068 0.7383 0.0005; 0.5138 0.9232 0.2645; 0.5227 0.7525 0.5045; 0.5115 0.9004 0.7479; 0.8350 0.2444 0.9944; 0.6719 0.1574 0.2609; 0.6755 0.9973 0.5058; 0.8338 0.2438 0.5061; 0.6732 0.1661 0.7430; 0.8300 0.4111 0.7483; 0.6577 0.4928 0.9996; 0.8353 0.9240 0.2637; 0.6786 0.5002 0.5080; 0.8281 0.7558 0.5116; 0.6754 0.6634 0.7514; 0.8424 0.9302 0.7465", "Ca": "0.1602 0.4062 0.2336; 0.3425 0.9925 0.9884; 0.3409 0.9986 0.4912; 0.3270 0.1602 0.7280; 0.5062 0.4173 0.7397; 0.3377 0.6830 0.7520; 0.6677 0.0038 0.9883; 0.8218 0.7665 0.9796", "Hf": "0.9942 0.4986 0.9786; 0.1545 0.7558 0.0071; 0.1528 0.7549 0.4946; 0.5010 0.2543 0.0048; 0.3404 0.6727 0.2379; 0.3268 0.4925 0.4911; 0.8321 0.4082 0.2470; 0.6758 0.6664 0.2449", "N": "0.9953 0.0003 0.1953; 0.1628 0.2170 0.1903; 0.9941 0.1681 0.4418; 0.1417 0.4208 0.4572; 0.0055 0.0126 0.6906; 0.1339 0.2643 0.6897; 0.0011 0.1750 0.9434; 0.1752 0.4137 0.9633; 0.9742 0.5228 0.1833; 0.1494 0.7551 0.2168; 0.9806 0.6577 0.4530; 0.1345 0.9186 0.4399; 0.9937 0.5004 0.7138; 0.1330 0.7619 0.6929; 0.0068 0.6635 0.9297; 0.1416 0.9170 0.9445; 0.3382 0.9960 0.2360; 0.5061 0.2450 0.2146; 0.3272 0.2042 0.4491; 0.5203 0.4160 0.4539; 0.3342 0.9564 0.7179; 0.5245 0.2353 0.6806; 0.3297 0.1857 0.9535; 0.4935 0.4249 0.9703; 0.3590 0.4993 0.2170; 0.5119 0.7615 0.1960; 0.3430 0.6760 0.4504; 0.5355 0.9021 0.4460; 0.3050 0.4947 0.6857; 0.5362 0.7474 0.6833; 0.3321 0.6616 0.9999; 0.5140 0.8772 0.9301; 0.6728 0.0011 0.2187; 0.8359 0.2367 0.1894; 0.6753 0.1647 0.4472; 0.8351 0.4123 0.4513; 0.6739 0.0010 0.6972; 0.8348 0.2509 0.6941; 0.6743 0.1908 0.9308; 0.8185 0.4089 0.9469; 0.6610 0.4882 0.1952; 0.8392 0.7632 0.2154; 0.6758 0.6609 0.4466; 0.8384 0.9180 0.4566; 0.6998 0.5118 0.6891; 0.8328 0.7549 0.7037; 0.6465 0.6431 0.9457; 0.8586 0.9427 0.9251"}}, "run_times": ["one phase's search with PET-MAD, and its r²SCAN+rVV10 relaxations in our DFT code, 2 runs (96 atoms): 187 to 205 s each on 8 vCPUs (AMD EPYC).", "one phase's r²SCAN+rVV10 relaxations in our DFT code as a clamped film, with starts and steps from PET-MAD (96 atoms): 189 s on 8 vCPUs (Intel Xeon).", "r²SCAN+rVV10 relaxations and responses to fields and strains, for 1 phase, in our DFT code (96 atoms): 3,978 s on 16 vCPUs (Intel Xeon).", "the phases relaxed again in r²SCAN, in our DFT code, with steps from PET-MAD (96 atoms): 118 s on 8 vCPUs (Intel Xeon).", "r²SCAN relaxations and responses to fields and strains, for 1 phase, in our DFT code (96 atoms): 711 s on 16 vCPUs (Intel Xeon).", "the phases relaxed again in PBEsol, in our DFT code, with steps from PET-MAD (96 atoms): 184 s on 8 vCPUs (Intel Xeon).", "PBEsol relaxations and responses to fields and strains, for 1 phase, in our DFT code (96 atoms): 650 s on 16 vCPUs (AMD EPYC).", "the phases relaxed again in LDA, in our DFT code, with steps from PET-MAD (96 atoms): 108 s on 8 vCPUs (Intel Xeon).", "LDA relaxations and responses to fields and strains, for 1 phase, in our DFT code (96 atoms): 820 s on 16 vCPUs (Intel Xeon).", "HSE06 single points in our DFT code, with a search for lower electronic states (96 atoms): 12 s on one H100."]}